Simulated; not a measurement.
{"formula": "Na2MgAlF7", "space_group": "Imma", "property": "phonon spectrum", "method": {"name": "harmonic phonons by finite displacements in r²SCAN", "program": "Our DFT code for the forces and phonopy 4.13 for the interpolation, with our own scripts for the force constants and sums", "known_error": "In our tests of r²SCAN, 11 of 136 crystals with a measured structure had an imaginary mode, and in 7 crystals whose lowest mode was at 20i to 73i cm⁻¹, VASP's lay within 9 cm⁻¹ of it."}, "notes": ["The force constants are from frozen waves at 5 distinct wavevectors, on a superlattice that is at least 14 Å across.", "The LO–TO splitting is from Born charges and ε∞ found by perturbation theory in our DFT code with r²SCAN.", "The optical frequencies at Γ are without the shift of the longitudinal modes.", "The zone's boundary is listed only where a wave doubles the cell.", "The dispersion's lines are in the reciprocal axes of the conventional cell, and run from Γ up to the wave that doubles the primitive cell. A point with * is interpolated, which is least sure for the lowest branches, and can make a real mode imaginary. At ζ = 0 the longitudinal modes have their shift for that direction.", "A negative frequency is an imaginary one.", "Wavevectors q are in the reciprocal axes of the conventional cell. After ≡ comes the shortest equivalent one.", "The remaining notes are on the crystal's structure and ground state.", "The gap of a halide in r²SCAN is typically 25 to 35% too narrow, by our tests."], "caution": "Some of these results are doubtful; see the notes after them.", "structure": {"cell": {"a": 7.027, "b": 9.977, "c": 7.299}, "sites": [["Na", "4a", 0, 0, 0], ["Na", "4c", 0.25, 0.25, 0.25], ["Mg", "4d", 0.25, 0.25, 0.75], ["Al", "4b", 0, 0, 0.5], ["F", "4e", 0, 0.25, 0.8638], ["F", "8h", 0, 0.0867, 0.2784], ["F", "16j", 0.186, 0.1125, 0.569]], "relaxed_in": "r²SCAN", "starting_structure": "a measured one from the Crystallography Open Database"}, "values": {"has_imaginary_modes": true, "most_imaginary_frequency_cm-1": -17, "most_imaginary_at": "q = (0, 0, 1) ≡ (0, 1, 0)", "highest_frequency_cm-1": 727, "optical_frequencies_at_gamma_cm-1": [12, 23, 49, 68, 99, 102, 105, 124, 128, 134, 134, 138, 145, 148, 156, 161, 163, 163, 164, 176, 181, 191, 204, 217, 224, 228, 229, 231, 240, 262, 274, 286, 294, 294, 296, 307, 331, 340, 341, 341, 347, 350, 385, 404, 409, 416, 427, 465, 484, 484, 505, 521, 535, 535, 542, 545, 554, 594, 613, 631, 638, 650, 656], "highest_longitudinal_frequency_at_gamma_cm-1": 727, "frequencies_at_zone_boundary_cm-1": {"q = (0, 0, 1) ≡ (0, 1, 0)": [-17, -8, 58, 60, 79, 80, 111, 111, 114, 116, 122, 125, 125, 132, 143, 145, 148, 156, 157, 170, 174, 175, 175, 179, 190, 203, 209, 223, 240, 243, 245, 268, 284, 290, 292, 296, 299, 311, 322, 328, 349, 356, 363, 379, 380, 385, 392, 407, 423, 440, 443, 446, 446, 474, 499, 502, 515, 527, 554, 573, 609, 631, 634, 640, 693, 714], "q = (1/2, 0, 1/2)": [20, 38, 42, 52, 61, 77, 95, 96, 98, 102, 122, 122, 135, 136, 142, 151, 157, 162, 167, 169, 177, 181, 182, 188, 192, 201, 215, 223, 229, 253, 254, 262, 264, 265, 304, 311, 318, 320, 322, 324, 331, 337, 352, 356, 367, 380, 381, 412, 419, 422, 431, 441, 492, 502, 504, 507, 516, 554, 567, 582, 616, 617, 629, 648, 652, 717], "q = (1/2, 1/2, 0)": [20, 20, 60, 60, 84, 84, 92, 92, 107, 107, 120, 120, 128, 128, 143, 143, 154, 154, 162, 162, 176, 176, 188, 188, 196, 196, 214, 214, 239, 239, 253, 253, 272, 272, 313, 313, 317, 317, 319, 319, 334, 334, 345, 345, 381, 381, 407, 407, 415, 415, 443, 443, 497, 497, 517, 517, 534, 534, 547, 547, 621, 621, 642, 642, 691, 691], "q = (0, 1/2, 1/2)": [34, 37, 71, 72, 79, 81, 82, 97, 109, 111, 114, 118, 122, 124, 124, 127, 149, 155, 167, 169, 171, 175, 195, 200, 210, 213, 215, 223, 231, 234, 250, 251, 262, 269, 276, 297, 316, 320, 321, 326, 330, 340, 352, 367, 368, 376, 406, 414, 422, 424, 428, 459, 480, 500, 505, 512, 529, 546, 560, 576, 603, 635, 653, 653, 666, 678]}, "dispersion_cm-1": {"(ζ, 0, 0)": {"ζ = 0": [0, 0, 0, 12, 27, 49, 68, 99, 102, 105, 124, 128, 134, 138, 145, 148, 156, 161, 163, 163, 164, 165, 181, 183, 191, 204, 217, 224, 229, 231, 240, 248, 268, 274, 286, 294, 294, 296, 331, 339, 340, 341, 341, 347, 350, 385, 404, 409, 416, 427, 465, 484, 484, 505, 521, 535, 542, 545, 554, 575, 594, 613, 631, 638, 650, 727], "ζ = 1/2*": [26, 28, 44, 56, 61, 74, 86, 97, 105, 113, 118, 121, 129, 137, 138, 146, 149, 163, 169, 171, 176, 178, 178, 179, 198, 204, 209, 218, 234, 238, 248, 261, 276, 286, 298, 308, 310, 315, 323, 328, 332, 335, 345, 353, 384, 386, 395, 396, 403, 426, 439, 463, 501, 505, 510, 512, 534, 536, 537, 556, 619, 620, 627, 645, 675, 715], "ζ = 1": [-17, -8, 58, 60, 79, 80, 111, 111, 114, 116, 122, 125, 125, 132, 143, 145, 148, 156, 157, 170, 174, 175, 175, 179, 190, 203, 209, 223, 240, 243, 245, 268, 284, 290, 292, 296, 299, 311, 322, 328, 349, 356, 363, 379, 380, 385, 392, 407, 423, 440, 443, 446, 446, 474, 499, 502, 515, 527, 554, 573, 609, 631, 634, 640, 693, 714]}, "(0, ζ, 0)": {"ζ = 0": [0, 0, 0, 12, 23, 68, 86, 99, 102, 105, 128, 134, 134, 136, 145, 148, 151, 156, 161, 163, 163, 164, 176, 181, 197, 204, 224, 228, 229, 229, 231, 240, 262, 278, 286, 294, 294, 296, 307, 340, 341, 341, 347, 350, 366, 385, 409, 416, 427, 428, 465, 484, 489, 505, 521, 535, 535, 542, 553, 554, 594, 613, 638, 650, 656, 716], "ζ = 1/2*": [6, 30, 48, 66, 86, 90, 94, 97, 102, 108, 120, 124, 133, 133, 141, 146, 148, 149, 153, 157, 158, 175, 176, 191, 196, 204, 215, 218, 235, 252, 252, 253, 258, 273, 283, 292, 307, 323, 331, 332, 336, 338, 341, 351, 372, 382, 410, 416, 428, 433, 463, 464, 466, 494, 503, 507, 536, 537, 542, 561, 617, 625, 629, 645, 674, 714], "ζ = 1": [-17, -8, 58, 60, 79, 80, 111, 111, 114, 116, 122, 125, 125, 132, 143, 145, 148, 156, 157, 170, 174, 175, 175, 179, 190, 203, 209, 223, 240, 243, 245, 268, 284, 290, 292, 296, 299, 311, 322, 328, 349, 356, 363, 379, 380, 385, 392, 407, 423, 440, 443, 446, 446, 474, 499, 502, 515, 527, 554, 573, 609, 631, 634, 640, 693, 714]}, "(0, 0, ζ)": {"ζ = 0": [0, 0, 0, 23, 43, 49, 68, 99, 102, 124, 128, 134, 134, 138, 145, 148, 151, 156, 163, 163, 164, 167, 176, 181, 191, 208, 217, 224, 228, 229, 231, 241, 262, 274, 294, 294, 296, 296, 307, 331, 340, 341, 347, 350, 356, 388, 404, 409, 416, 427, 465, 484, 487, 517, 521, 535, 535, 545, 554, 594, 611, 613, 631, 650, 656, 680], "ζ = 1/2*": [36, 48, 55, 60, 67, 71, 77, 101, 113, 114, 126, 127, 129, 130, 132, 138, 142, 155, 157, 159, 165, 176, 190, 205, 211, 216, 220, 223, 224, 224, 239, 261, 263, 274, 280, 308, 311, 319, 322, 332, 338, 341, 343, 351, 363, 379, 388, 411, 426, 434, 451, 469, 470, 492, 499, 516, 518, 547, 557, 600, 619, 622, 638, 641, 675, 683], "ζ = 1": [-17, -8, 58, 60, 79, 80, 111, 111, 114, 116, 122, 125, 125, 132, 143, 145, 148, 156, 157, 170, 174, 175, 175, 179, 190, 203, 209, 223, 240, 243, 245, 268, 284, 290, 292, 296, 299, 311, 322, 328, 349, 356, 363, 379, 380, 385, 392, 407, 423, 440, 443, 446, 446, 474, 499, 502, 515, 527, 554, 573, 609, 631, 634, 640, 693, 714]}}, "density_of_states": {"bin_width_cm-1": 40, "percent_of_modes": [3, 5, 8, 11, 9, 7, 7, 6, 9, 5, 6, 3, 5, 5, 1, 4, 3, 2, 0], "percent_imaginary": "<0.1"}, "mean_frequency_cm-1": null, "zero_point_energy_meV_per_atom": null, "vibrational_entropy_J_per_K_mol_atoms": null, "isochoric_heat_capacity_J_per_K_mol_atoms": null}, "ground_state": {"method": "r²SCAN", "program": "our DFT code", "energy_above_hull_meV_per_atom": 0, "magnetic_order": "none"}, "notes_on_the_results": {"notes": ["There are imaginary modes at 1 of the 5 wavevectors that were calculated. The lowest calculated mode is 17i cm⁻¹ at the zone-boundary point q = (0, 0, 1) ≡ (0, 1, 0). It has 68% of its kinetic energy on F, 21% on Na and 11% on Al. Na moves furthest. So the crystal would probably distort at 0 K, unless zero-point motion prevents it. Heat can make such a structure stable, which harmonic phonons can't show.", "The sums over the modes don't count as values, since they need every mode to be real. With every imaginary mode taken as a real one of the same size, the sums over the zone give a mean frequency of 301 cm⁻¹, a zero-point energy of 56.0 meV per atom, and at 298 K an entropy of 24.0 and a heat capacity of 20.3 J/(K·mol of atoms)."]}, "run_times": {"this_property": ["Our DFT code, r²SCAN single point (22 atoms, 4×4×4 k-mesh): 16 s on 4 vCPUs (AMD EPYC).", "Our DFT code, r²SCAN single point, 92 runs: from 6 s (22 atoms, 4×4×4 k-mesh) to 24 s (44 atoms, 32 k-points) on 16 vCPUs (AMD EPYC), summing to 26 min.", "Our DFT code, r²SCAN DFPT permittivity and Born charges with their ground state (22 atoms, 48 k-points, further k-points of its own for the field's response): 14 s on 16 vCPUs (AMD EPYC).", "phonopy, phonon spectrum and thermal properties from given force constants (22 atoms): 7 s on 4 vCPUs (AMD EPYC).", "phonopy, phonon density of states from given force constants (22 atoms): 4 s on 4 vCPUs (AMD EPYC).", "phonopy, phonon dispersion from given force constants (22 atoms): 2 s on 4 vCPUs (AMD EPYC).", "Together these used 7.0 vCPU-hours."]}}